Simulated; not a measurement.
{"formula": "GdHIF", "space_group": "R-3m", "property": "one free layer's structure and bands, and the energy to peel it off the crystal", "method": {"name": "r²SCAN+rVV10, with HSE06 for the gap that is marked so", "program": "dft", "known_error": "Layers with moments or a Hubbard U are all but untested against measurement, and in our tests of r²SCAN+rVV10 on others its exfoliation energies lay within the wide scatter of measurements for three crystals and 35% under the one measurement for a fourth, the gaps of 11 monolayers were on average a fifth narrower than tunnelling spectra give on a substrate (which itself narrows them), and the ionisation energies of three dichalcogenides were within 0.15 eV of the usual values on a substrate, so that with the narrow gaps their affinities came out 0.4 to 0.6 eV too large, while wide-gap BN's ionisation energy was 1.5 eV too small. Those tests were all without HSE06."}, "notes": ["The gap is called direct or indirect in the zone of the layer's magnetic cell.", "The layer's other figures leave out spin–orbit coupling.", "The free layer keeps the order of spins that it has within the crystal, and no other was tried.", "The shortest contact between the crystal's layers is I–I.", "The layer was relaxed with about 14 Å of vacuum between its images, keeping its symmetry, and wasn't tested for distortions or unstable vibrations. Its cell is converged to about 0.3% by its stress, with any steps made between relaxations in fixed cells.", "The space group and the ground state are the bulk crystal's, as are the sizes of the errors in the later notes, though their warnings about the method hold for the layer too.", "The remaining notes are on the crystal's structure and ground state.", "The gap of a halide in r²SCAN+rVV10 is typically 25 to 35% too narrow, by our tests.", "With spin–orbit coupling a gap in r²SCAN+rVV10 is usually too narrow, so it needn't be nearer the real one than the gap without.", "r²SCAN+rVV10 can choose the wrong magnetic order, or give one to a crystal that really has none."], "caution": "Some of these results are doubtful; see the notes after them.", "structure": {"free_layer": {"layer_group_in_its_standard_setting": "p-3m1", "cell": {"a": 6.795, "b": 7.846, "gamma": 90.0}, "columns": ["element", "x", "y", "height_Å", "moment_within_its_sphere_μB"], "atoms": [["Gd", 0.1667, 0.25, -1.709, -6.87], ["Gd", 0.1667, 0.75, -1.709, 6.87], ["Gd", 0.6667, 0.0, -1.709, -6.87], ["Gd", 0.6667, 0.5, -1.709, 6.87], ["Gd", 0.3333, 0.0, 1.709, -6.87], ["Gd", 0.3333, 0.5, 1.709, 6.87], ["Gd", 0.8333, 0.25, 1.709, -6.87], ["Gd", 0.8333, 0.75, 1.709, 6.87], ["H", 0.0, 0.0, -1.673, 0.0], ["H", 0.0, 0.5, -1.673, 0.0], ["H", 0.5, 0.25, -1.673, 0.0], ["H", 0.5, 0.75, -1.673, 0.0], ["H", 0.0, 0.0, 1.673, 0.0], ["H", 0.0, 0.5, 1.673, 0.0], ["H", 0.5, 0.25, 1.673, 0.0], ["H", 0.5, 0.75, 1.673, 0.0], ["I", 0.3333, 0.0, -3.913, 0.01], ["I", 0.3333, 0.5, -3.913, -0.01], ["I", 0.8333, 0.25, -3.913, 0.01], ["I", 0.8333, 0.75, -3.913, -0.01], ["I", 0.1667, 0.25, 3.913, 0.01], ["I", 0.1667, 0.75, 3.913, -0.01], ["I", 0.6667, 0.0, 3.913, 0.01], ["I", 0.6667, 0.5, 3.913, -0.01], ["F", 0.3333, 0.0, -0.638, 0.0], ["F", 0.3333, 0.5, -0.638, 0.0], ["F", 0.8333, 0.25, -0.638, 0.0], ["F", 0.8333, 0.75, -0.638, 0.0], ["F", 0.1667, 0.25, 0.638, 0.0], ["F", 0.1667, 0.75, 0.638, 0.0], ["F", 0.6667, 0.0, 0.638, 0.0], ["F", 0.6667, 0.5, 0.638, 0.0]], "relaxed_in": "r²SCAN+rVV10"}, "bulk_crystal": {"cell": {"a": 3.923, "c": 34.076}, "sites": [["Gd", "6c", 0, 0, 0.1165], ["H", "6c", 0, 0, 0.4509], ["I", "6c", 0, 0, 0.2815], ["F", "6c", 0, 0, 0.1854]], "relaxed_in": "r²SCAN+rVV10", "starting_structure": "a calculated one, made by putting other elements into a structure from the Materials Project or the Crystallography Open Database and relaxing it with the learned potential PET-OMat"}}, "values": {"exfoliation_energy_meV_per_Å2": 15.5, "exfoliation_energy_meV_per_atom": 26, "layer_band_gap_eV": 2.76, "layer_gap_is_direct": true, "layer_valence_top_at": "Γ", "layer_conduction_bottom_at": "Γ", "layer_band_gap_hse06_eV": 4.46, "layer_band_gap_with_spin_orbit_eV": 2.3, "layer_ionisation_energy_eV": 6.44, "layer_electron_affinity_eV": 3.67, "layer_magnetic_order": "antiferromagnetic", "layer_thickness_between_outermost_nuclei_Å": 7.83, "layer_strain_when_freed_percent": 0.0, "layer_spacing_in_the_crystal_Å": 11.36, "shortest_contact_between_layers_Å": 4.2}, "ground_state": {"method": "r²SCAN+rVV10", "program": "dft", "energy_above_hull_meV_per_atom": 41, "magnetic_order": "antiferromagnetic"}, "notes_on_the_results": {"notes": ["Where the edges lie is less sure than the gap, since other valleys may come close.", "In HSE06, by the DFT code, at the same positions and without spin–orbit coupling, the layer's gap is 4.46 eV. The crystal's gap in HSE06 is 4.37 eV.", "In the DFT code's r²SCAN+rVV10, the layer's gap is 2.30 eV with spin–orbit coupling and 2.76 eV without. The edges weren't searched for, so the gap with it may be narrower. The run with the coupling was started with the spins along the layer's normal.", "The cell given is the layer's magnetic one, with 4 times the area of its chemical cell.", "The remaining notes are on the crystal's structure and ground state.", "The ground state's band edges weren't searched for again with spin–orbit coupling, so its gap with that may be too wide."]}, "run_times": {"this_property": ["r²SCAN+rVV10 single point, 7 runs (32 atoms, spin-polarised): from 12 s to 31 s (both of those: 36 k-points) on 16 vCPUs, summing to 2.3 min.", "r²SCAN+rVV10 relaxation in a fixed cell, 4 runs (32 atoms, spin-polarised): from 25 s (36 k-points, 2 steps) to 36 s (12 k-points, cell with vacuum, 5 steps) on 16 vCPUs, summing to 2.0 min.", "r²SCAN+rVV10 single point with band energies, 5 runs (32 atoms, spin-polarised, cell with vacuum): from 20 s (9 k-points, bands at 11 k-points) to 2.5 min (12 k-points, bands at 48 k-points) on 16 vCPUs, summing to 6.0 min.", "HSE06 single point (32 atoms, 9 k-points, spin-polarised, cell with vacuum): 36 s on 32 vCPUs (AMD EPYC).", "HSE06 single point with band energies, 2 runs (32 atoms, bands at 1 k-point, spin-polarised): 50 s (12 k-points) and 83 s (9 k-points, cell with vacuum) on 32 vCPUs (Intel Xeon).", "r²SCAN+rVV10+SOC single point with band energies (32 atoms, 9 k-points, bands at 11 k-points, cell with vacuum): 99 s on 16 vCPUs (Intel Xeon).", "Together these used 4.7 vCPU-hours."]}}